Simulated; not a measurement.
{"series": "Capture at the (0/-1) level of Ag on a group-IV site, in several hosts", "what_changes": "the host", "about": "These values are gathered from the members' own records, and the series may have further members that aren't given here. A pair of members is compared in the methods that have both. The methods disagree on it if two put it in opposite orders, each by more than any stated margin, and it's otherwise too close to tell if one is within that margin. Signs are counted likewise. A percentage is null where the mean size is within the margin. Agreement between methods doesn't show that they're right.", "quantities": [{"quantity": "the level above the valence band, in eV", "methods_and_checks": ["DFT, in supercells of 120 to 224 sites, with the screened hybrid HSE06, r²SCAN with 1/ε∞ of exact exchange (DD-r²SCAN), the middle-range hybrid HISS and plain r²SCAN. Each has its own band edges and its own curves, along the line between the two charges' minima. A small v is a vacancy. HSE06's levels passed their lab check, missing 55 measured ones, mostly in Si, Ge and GaN, by 0.13 eV on average (10% of the gap), while HISS's and r²SCAN's failed it. HSE06's differences within a host missed by 0.14 eV, nearly their own mean size, its only three in oxides were about 0.4 eV too shallow, and no gate oxide or silicon nitride was checked."], "members": [{"member": "Ag_Ge in germanium", "note": "Its own record has further notes.", "HSE06": 0.25, "HISS": 0.34, "r²SCAN": 0.18}, {"member": "Ag_Si in SiGe, ordered as zinc blende (the real alloy is random)", "note": "Its own record has further notes.", "HSE06": 0.49, "DD-r²SCAN": 0.49, "HISS": 0.64, "r²SCAN": 0.34}, {"member": "Ag_Si in silicon", "note": "Its own record has further notes.", "HSE06": 0.66, "DD-r²SCAN": 0.66, "HISS": 0.84, "r²SCAN": 0.48}, {"member": "Ag_Si in 3C-SiC", "note": "Its own record has further notes.", "HSE06": 1.59, "DD-r²SCAN": 1.78, "HISS": 1.91, "r²SCAN": 1.28}, {"member": "Ag_Si in 4H-SiC", "note": "It lies on the hexagonal site of Si. Its own record has further notes.", "HSE06": 1.47, "DD-r²SCAN": 1.66, "HISS": 1.79, "r²SCAN": 1.17}, {"member": "Ag_C in diamond", "note": "Its own record has further notes.", "HSE06": 3.34, "DD-r²SCAN": 3.56, "HISS": 3.75, "r²SCAN": 2.9}]}, {"quantity": "the mean of the two charges' relaxation energies, in eV", "methods_and_checks": ["DFT, in supercells of 120 to 224 sites, with the screened hybrid HSE06, r²SCAN with 1/ε∞ of exact exchange (DD-r²SCAN), the middle-range hybrid HISS and plain r²SCAN. Each has its own band edges and its own curves, along the line between the two charges' minima. A small v is a vacancy. These missed their lab check: 20 in HSE06, mostly in GaN, were too large by 0.17 eV on average (53% of their mean), as an offset and not a factor, though changes within a host were good to 28%."], "members": [{"member": "Ag_Ge in germanium", "note": "Its own record has further notes."}, {"member": "Ag_Si in SiGe, ordered as zinc blende (the real alloy is random)", "note": "Its own record has further notes.", "HSE06": 0.09, "HISS": 0.11}, {"member": "Ag_Si in silicon", "note": "Its own record has further notes. In HSE06 and DD-r²SCAN Ag_Si(-1) changes its electronic state on the way to the conduction band, probably as its remaining hole hops to the carrier's atom.", "HISS": 0.12, "r²SCAN": 0.06}, {"member": "Ag_Si in 3C-SiC", "note": "Its own record has further notes.", "HSE06": 0.25, "r²SCAN": 0.23}, {"member": "Ag_Si in 4H-SiC", "note": "It lies on the hexagonal site of Si. Its own record has further notes.", "DD-r²SCAN": 0.27, "HISS": 0.29}, {"member": "Ag_C in diamond", "note": "Its own record has further notes.", "DD-r²SCAN": 0.14, "HISS": 0.12, "r²SCAN": 0.11}]}, {"quantity": "the classical barrier to capturing an electron, in eV, where the level is in the gap and the curves give one under 2.5", "methods_and_checks": ["DFT, in supercells of 120 to 224 sites, with the screened hybrid HSE06, r²SCAN with 1/ε∞ of exact exchange (DD-r²SCAN), the middle-range hybrid HISS and plain r²SCAN. Each has its own band edges and its own curves, along the line between the two charges' minima. A small v is a vacancy. These missed their lab check: half of 16 in HSE06 were 0.12 to 2.3 eV where the measured activation energy is under 0.09, so a high one doesn't show that the real capture is slow."], "members": [{"member": "Ag_Ge in germanium", "note": "Its own record has further notes."}, {"member": "Ag_Si in SiGe, ordered as zinc blende (the real alloy is random)", "note": "Its own record has further notes. HSE06's is not found, as too few points count."}, {"member": "Ag_Si in silicon", "note": "Its own record has further notes. HSE06's is 0.2 to 0.6, by whether the extension is straight or follows the carrier's eigenvalue, whose 0.6 is usually the nearer. In HSE06 Ag_Si(-1) changes its electronic state on the way to the conduction band, probably as its remaining hole hops to the carrier's atom."}, {"member": "Ag_Si in 3C-SiC", "note": "Its own record has further notes. HSE06's, DD-r²SCAN's, HISS's and r²SCAN's rest on an extended curve."}, {"member": "Ag_Si in 4H-SiC", "note": "It lies on the hexagonal site of Si. Its own record has further notes. HSE06's, DD-r²SCAN's, HISS's and r²SCAN's rest on an extended curve."}, {"member": "Ag_C in diamond", "note": "Its own record has further notes. HSE06's is over 2.5."}]}, {"quantity": "the classical barrier to capturing a hole, in eV, where the level is in the gap and the curves give one under 2.5", "methods_and_checks": ["DFT, in supercells of 120 to 224 sites, with the screened hybrid HSE06, r²SCAN with 1/ε∞ of exact exchange (DD-r²SCAN), the middle-range hybrid HISS and plain r²SCAN. Each has its own band edges and its own curves, along the line between the two charges' minima. A small v is a vacancy. These missed their lab check: half of 16 in HSE06 were 0.12 to 2.3 eV where the measured activation energy is under 0.09, so a high one doesn't show that the real capture is slow."], "members": [{"member": "Ag_Ge in germanium", "note": "Its own record has further notes. HSE06's is 0.1 to 0.3, by where the extension begins. DD-r²SCAN's, HISS's and r²SCAN's rest on an extended curve."}, {"member": "Ag_Si in SiGe, ordered as zinc blende (the real alloy is random)", "note": "Its own record has further notes. HSE06's is not found, as the level stops moving. r²SCAN's rests on an extended curve."}, {"member": "Ag_Si in silicon", "note": "Its own record has further notes. HSE06's is not found, as the level stops moving."}, {"member": "Ag_Si in 3C-SiC", "note": "Its own record has further notes. r²SCAN's rests on an extended curve."}, {"member": "Ag_Si in 4H-SiC", "note": "It lies on the hexagonal site of Si. Its own record has further notes."}, {"member": "Ag_C in diamond", "note": "Its own record has further notes. HSE06's is over 2.5."}]}]}